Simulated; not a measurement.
{"formula": "Zn2TaN3", "space_group": "Cmc2_1", "property": "point defect", "of": {"defect": "Li on Zn's site"}, "method": {"name": "DD-RSH-CAM supercell at one k-point, with the atoms held where r²SCAN left them after a search in PBEsol, and corrected for its size", "program": "VASP 6.6.1, with our DFT code for the band gap and the permittivities, and pydefect 0.10.1 for the correction", "known_error": "Four deep acceptors' levels were 0.4 to 1.2 eV deeper than measured."}, "notes": ["Charges from +1 to −1 were calculated, in a supercell of 72 atoms whose images lie 9.8 Å apart. There, at one mean-value k-point, away from Γ, VASP relaxed eight defect structures with PBEsol, and then, with r²SCAN, the best at each charge that the defect held. A relaxation stops, often at its first step in the second functional, once it is predicted to gain under 4 meV more in the first or 8 meV in the second, and that gain is counted. One that runs out of steps may have up to 50 meV left. The size correction (after Kumagai and Oba) uses a static permittivity of 11.3 to 12.6 by axis.", "Only the nearest neighbours are listed, so longer bonds may be left out.", "The remaining notes are on the crystal's structure and ground state.", "The gap in r²SCAN is typically 20 to 30% too narrow, by our tests."], "caution": "Some of these results are doubtful; see the notes after them.", "structure": {"cell": {"a": 9.798, "b": 5.733, "c": 5.376}, "sites": [["Zn", "8b", 0.1721, 0.1616, 0], ["Ta", "4a", 0, 0.3298, 0.4902], ["N", "4a", 0, 0.3462, 0.8588], ["N", "8b", 0.1596, 0.1699, 0.3776]], "relaxed_in": "r²SCAN", "starting_structure": "a calculated one from the Materials Project"}, "values": {"host_band_gap_eV": 4.05, "stable_charges": [0, -1], "further_charges_may_be_stable": true, "transition_levels": [{"charges": "0/-1", "above_valence_band_eV": 0.58, "below_conduction_band_eV": 3.46}]}, "ground_state": {"method": "r²SCAN", "program": "our DFT code", "energy_above_hull_meV_per_atom": 0, "magnetic_order": "none"}, "notes_on_the_results": {"notes": ["VASP then ran DD-RSH-CAM on four of the defect's structures and on the perfect cell, with the atoms held. Those are the states that were stable in r²SCAN or might become so, and the hybrid hasn't tested any other charge. The valence-band top is the perfect cell's highest level, moved by r²SCAN's step from its k-point to the true top, and the gap of 4.0 eV is DD-RSH-CAM's by our DFT code. These values leave out spin–orbit coupling, which narrows the ground state's gap by 0.04 eV. DD-RSH-CAM's share of exact exchange falls from 100% at short range to 16% at long range, which is the inverse of the crystal's electronic permittivity, and is half way between at 0.3 Å. Where a band edge is made of d levels whose shell isn't full, DD-RSH-CAM's gap can be far too wide: by 1 to 3 eV in the monoxides from MnO to NiO (Liu et al., 2020, J. Phys.: Condens. Matter 32, 015502). In our tests it is 0.7 eV too wide in TiO₂, whose shell is empty, and in LiCoO₂, whose cobalt has no moment, it is 6.5 eV where HSE06 gives 4.2.", "As the Fermi level rises through the gap, the defect's charge goes from 0 to −1. (0/−1) lies 0.58 eV above the valence-band top and 3.46 eV below the conduction-band bottom. No positive state was found to be stable in the gap (but no starting structure put a second hole into the first one's distortion).", "Counting from the valence-band top, the study from r²SCAN's energies, in HSE06's gap of 3.5 eV, has (0/−1) at 0.36 eV. That puts (0/−1) 3.14 eV below HSE06's conduction-band bottom. That study's energy at a charge of 0 isn't plain r²SCAN's, whose self-interaction tends to spread a carrier. The trapped hole's energy is taken from its orbital, as calculated in the same structure without that carrier.", "At a charge of −1, it has 4 N at 2.07 to 2.18 Å, where Zn had 4 N at 2.01 to 2.13 Å. At a charge of 0, with one unpaired electron and 43% of the atoms' spin on one N, it has 4 N at 2.07 to 2.19 Å, where Zn had 4 N at 2.01 to 2.13 Å.", "At a charge of 0, DD-RSH-CAM leaves a force of 1.1 eV/Å, net of any in the perfect cell, on an atom, so that state might gain up to some tenths of an eV by relaxing. With self-interaction taken out, the study in r²SCAN traps a hole 0.36 eV from the valence-band top, at a charge of 0. Methods can differ by half an eV or more on such a carrier, even on one structure."]}, "run_times": {"this_property": ["Our DFT code, r²SCAN DFPT permittivity and Born charges with their ground state (12 atoms, 90 k-points, further k-points of its own for the field's response): 26 s on 4 vCPUs (Intel Xeon 6975P-C).", "Our DFT code, RPA@r²SCAN dielectric matrix at one q-point with its ground state (12 atoms, 4 k-points, 630 empty bands, 150 eV screening cutoff): 5 s on 16 vCPUs (AMD EPYC).", "Our DFT code, DD-RSH-CAM single point (12 atoms, 64 k-points): 23 s on 16 vCPUs (AMD EPYC).", "Our DFT code, DD-RSH-CAM's screened stand-in single point with band energies (12 atoms, 64 k-points, bands at 2 k-points): 57 s on 16 vCPUs (AMD EPYC).", "Our DFT code, r²SCAN single point (12 atoms, 72 k-points): 10 s on 4 vCPUs (AMD EPYC).", "Our DFT code, HSE06 single point with band energies (12 atoms, 64 k-points, bands at 2 k-points): 38 s on 16 vCPUs (AMD EPYC).", "Our DFT code, r²SCAN single point with band energies (12 atoms, 126 k-points, bands at 4 k-points): 13 s on 4 vCPUs (AMD EPYC).", "Our DFT code, r²SCAN DFPT Γ-point phonons, permittivity and Born charges with their ground state (12 atoms, 90 k-points, further k-points of its own for the field's response): 39 s on 16 vCPUs (Intel Xeon).", "pydefect, finite-size charge corrections, 15 runs: 2 to 3 s each on 4 vCPUs (AMD EPYC), summing to 33 s.", "Its runs, timed or not, include those on the perfect crystal, and the semilocal search for the defect's structures."]}}